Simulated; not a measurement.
{"formula": "Ti2AsTe2", "space_group": "R-3m", "property": "one free layer's structure and bands, and the energy to peel it off the crystal", "method": {"name": "r²SCAN+rVV10", "program": "dft", "known_error": "In our tests its exfoliation energies lay within the wide scatter of measurements for three crystals and 35% under the one measurement for a fourth, and of gapless layers only graphene has been compared, whose work function it put 0.3 eV too low."}, "notes": ["The layer's values leave out spin–orbit coupling.", "The shortest contact between the crystal's layers is Te–Te.", "The layer was relaxed with about 14 Å of vacuum between its images, keeping its symmetry, and wasn't tested for distortions or unstable vibrations. Its cell is converged to about 0.3% by its stress, with any steps made between relaxations in fixed cells.", "The space group and the ground state are the bulk crystal's, as are the sizes of the errors in the later notes, though their warnings about the method hold for the layer too."], "structure": {"free_layer": {"layer_group_in_its_standard_setting": "p-3m1", "cell": {"a": 3.705, "b": 3.705, "gamma": 120.0}, "columns": ["element", "x", "y", "height_Å"], "atoms": [["Ti", 0.6667, 0.3333, -1.414], ["Ti", 0.3333, 0.6667, 1.414], ["As", 0.0, 0.0, 0.0], ["Te", 0.3333, 0.6667, -3.18], ["Te", 0.6667, 0.3333, 3.18]], "relaxed_in": "r²SCAN+rVV10"}, "bulk_crystal": {"cell": {"a": 3.713, "c": 28.931}, "sites": [["Ti", "6c", 0, 0, 0.3822], ["As", "3a", 0, 0, 0], ["Te", "6c", 0, 0, 0.2238]], "relaxed_in": "r²SCAN+rVV10", "starting_structure": "a calculated one, made by putting other elements into a structure from the Materials Project or the Crystallography Open Database and relaxing it with the learned potential PET-OMat"}}, "values": {"exfoliation_energy_meV_per_Å2": 23.6, "exfoliation_energy_meV_per_atom": 56, "layer_band_gap_eV": 0.0, "layer_states_at_fermi_level_per_eV_per_atom": 0.44, "layer_work_function_eV": 5.0, "layer_magnetic_order": "none", "layer_thickness_between_outermost_nuclei_Å": 6.36, "layer_strain_when_freed_percent": -0.2, "layer_spacing_in_the_crystal_Å": 9.64, "shortest_contact_between_layers_Å": 3.94}, "ground_state": {"method": "r²SCAN+rVV10", "program": "dft", "energy_above_hull_meV_per_atom": 0, "magnetic_order": "none"}, "run_times": {"this_property": ["r²SCAN+rVV10 single point, 8 runs (5 atoms): from 6 s (225 k-points, cell with vacuum) to 41 s (1,575 k-points) on 4 vCPUs (AMD EPYC), summing to 2.5 min.", "r²SCAN+rVV10 single point (5 atoms, 1,575 k-points): 24 s on 16 vCPUs (AMD EPYC).", "r²SCAN+rVV10 relaxation in a fixed cell, 3 runs (5 atoms, 225 k-points, cell with vacuum, 4 steps): 6 to 9 s each on 16 vCPUs (AMD EPYC), summing to 22 s.", "r²SCAN+rVV10 single point with band energies (5 atoms, 225 k-points, bands at 115 k-points, cell with vacuum): 12 s on 16 vCPUs (AMD EPYC).", "Together these used 25 vCPU-minutes."]}}